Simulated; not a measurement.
{"formula": "Pr2Fe2O3S2", "space_group": "I4/mmm", "property": "magnetic ground state among collinear orders", "method": {"name": "r²SCAN", "program": "our DFT code", "known_error": "On insulators without a U in our tests, it told rightly whether a magnet has a net moment or is an antiferromagnet in 124 of 135, missed measured ordered moments by 0.4 μB on average, and gave an order to 9 of 22 that really have none. Its competing phases and elements may have used one too. Put on one zero, their energies agreed within 0.13 meV per atom in nine of ten, but about one magnetic run in fifty ended in another state."}, "notes": ["The moments are spins alone, and a site's is that within a sphere whose radius is about 0.4 of its atom's shortest bond.", "Pr is calculated as trivalent, with its 4f electrons held in the core, so their moment and levels are left out. Its PAW file is pslibrary's, regenerated with an added f projector that was set by agreement with VASP.", "Pr's filled 4f level can really lie above the anions' bands, and narrow the gap greatly.", "r²SCAN puts the magnetic metals Cr, Fe and Co too low in energy beside many of their compounds, so this crystal's energy above the hull may be too high."], "caution": "Some of these results are doubtful; see the notes after them.", "values": {"magnetic_order_without_4f_moments": "antiferromagnetic", "kind_of_order_is_decided_in_this_method": true, "net_moment_without_4f_moments_μB_per_formula_unit": 0.0, "site_moments_without_4f_moments_μB": {"Fe": [3.2, -3.2], "S": [0.15, -0.15, 0.0]}, "list_of_orders": [{"order": "the ground state's order (spins opposed in half of the Fe–Fe pairs at 2.84 Å, half at 4.01 Å and half at 8.96 Å)", "energy_meV_per_magnetic_atom": -49}, {"order": "spins opposed in half of the Fe–Fe pairs at 2.84 Å, all at 4.01 Å and none at 8.96 Å", "energy_meV_per_magnetic_atom": -21}, {"order": "spins opposed in half of the Fe–Fe pairs at 2.84 Å, all at 4.01 Å and all at 8.96 Å", "energy_meV_per_magnetic_atom": -21}, {"order": "spins opposed in all of the Fe–Fe pairs at 2.84 Å, none at 4.01 Å and all at 8.96 Å", "energy_meV_per_magnetic_atom": -2.1}, {"order": "parallel spins", "energy_meV_per_magnetic_atom": 0}]}, "structure": {"cell": {"a": 4.009, "c": 17.925}, "sites": [["Pr", "4e", 0, 0, 0.1815], ["Fe", "4c", 0, 0.5, 0], ["O", "2a", 0, 0, 0], ["O", "4d", 0, 0.5, 0.25], ["S", "4e", 0, 0, 0.4069]], "relaxed_in": "r²SCAN", "starting_structure": "a calculated one from the Materials Project"}, "ground_state": {"method": "r²SCAN", "program": "our DFT code", "energy_above_hull_meV_per_atom": 55}, "notes_on_the_results": {"notes": ["By their coarse meshes of k-points, the list's energies can be several meV off.", "Spins are opposed in half of the Fe–Fe pairs at 2.84 Å and in half at 4.01 Å. The pairs that O bridges at over 140° are Fe–O–Fe at 4.01 Å (180°), all opposed.", "This is the lowest state found from nine collinear starts. The list's distances and energies, per Fe, are from rougher runs with fewer k-points, on the structure relaxed from parallel spins. With the full k-points, and relaxed only where that promised a gain, this state lies 49 meV per Fe below parallel spins. Relaxing this order promised next to no gain, so its structure is the one to which the parallel start relaxed. The list leaves out further states, from −4.7 up. In the list, the state at 0 is a metal.", "Without a U, the gap in r²SCAN of a compound with moments on an open d shell can be several times too narrow."]}}